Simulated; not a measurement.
{"formula": "ZrFe3B2", "space_group": "P6/mmm", "property": "relaxed structure and formation energy", "method": {"name": "r²SCAN", "program": "dft", "known_error": "On magnetic metals in our tests, it missed measured formation enthalpies by 0.08 eV per atom and volumes by 2% on average. Its competing phases and elements may have used any of our builds. Put on one zero, their energies agreed within 0.13 meV per atom in nine of ten, but about one magnetic run in fifty ended in another state."}, "notes": ["A learned potential took the relaxation's first steps, and DFT finished it. No distortion of lower symmetry was looked for, except any that an order of spins or orbitals brings, so the crystal may be unstable against one.", "The hull is built from a list of measured and predicted phases of these elements, in the same method. Most of those were relaxed by a learned potential and then loosely by DFT, which in a few left the potential's cell as it was.", "In our tests the cohesive energies of 22 transition metals missed by 0.4 eV per atom on average, and a compound carries its elements' errors in proportion.", "The states at the Fermi level are averaged over about 0.1 eV.", "The formation energy is relative to ω-Zr (lower in r²SCAN than its usual form), ferromagnetic bcc Fe and α-rhombohedral B.", "r²SCAN puts the magnetic metals Cr, Fe and Co too low in energy beside many of their compounds, so one that has been made can seem unstable, most of all where that element is among its competing phases. In our tests, the formation energies of CoSb, Co₂P, Zr₂Co, HfCo₂, FeGe, FeSi and Cr₃Si lay about 0.1 to 0.2 eV per atom above measured ones, but those of Pt's alloys with Cr or Fe (CrPt₃, FePt, FePt₃ and Fe₃Pt) lay about as far below.", "r²SCAN can give a metal moments that are too large, or that the real one lacks, and can choose the wrong order."], "structure": {"cell": {"a": 4.828, "c": 3.192}, "sites": [["Zr", "1a", 0, 0, 0], ["Fe", "3g", 0.5, 0, 0.5], ["B", "2c", "1/3", "2/3", 0]], "relaxed_in": "r²SCAN", "before_relaxation": {"source": "a calculated one, made by putting other elements into a structure from the Materials Project or the Crystallography Open Database and relaxing it with the learned potential PET-OMat", "space_group": "P6/mmm", "cell": {"a": 4.912, "c": 3.039}, "sites": [["Zr", "1a", 0, 0, 0], ["Fe", "3g", 0.5, 0, 0.5], ["B", "2c", "1/3", "2/3", 0]]}}, "values": {"formation_energy_eV_per_atom": -0.308, "energy_above_hull_meV_per_atom": 223, "cohesive_energy_eV_per_atom": 5.65, "band_gap_eV": 0.0, "states_at_fermi_level_per_eV_per_atom": 0.55, "unenhanced_sommerfeld_coefficient_mJ_per_K2_per_mol_of_atoms": 1.29, "density_g_per_cm3": 7.22, "volume_Å3_per_atom": 10.74, "magnetic_order": "antiferromagnetic", "kind_of_order_is_decided_in_this_method": true, "net_moment_μB_per_formula_unit": 0.0, "dimensions_of_bonding": 3, "is_polar": false, "nearest_neighbours_Å": {"Fe–B": 2.12, "Zr–B": 2.79}, "neighbours": {"Zr": "6 B at 2.79 Å, 12 Fe at 2.89 Å and 2 Zr at 3.19 Å", "Fe": "4 B at 2.12 Å, 4 Fe at 2.41 Å and 4 Zr at 2.89 Å", "B": "6 Fe at 2.12 Å and 3 Zr at 2.79 Å [BFe₆Zr₃ tricapped trigonal prism]"}, "lowest_mixture_of_other_formulas": [{"formula": "ZrB2", "space_group": "P6/mmm", "share_of_atoms": 0.5, "formation_energy_eV_per_atom": -1.063, "structure_is_from": "the Materials Project"}, {"formula": "Fe", "share_of_atoms": 0.5}], "energy_above_that_mixture_meV_per_atom": 223}, "notes_on_the_results": {"notes": ["Another structure of this formula, one built by analogy in space group R-3m, lies 24 meV per atom below the crystal. That structure has a formation energy of −0.332 eV per atom and 10.8 Å³ per atom, and is listed with 18 atoms in its primitive cell. On its own mesh of k-points, that structure's gap is zero in r²SCAN.", "The relaxed crystal is itself among the listed phases, one built by analogy."]}, "run_times": {"relaxation_and_ground_state": ["The learned potential PET-OMat, first guess at the structure, which DFT may not use (6 atoms): 16 s on 4 vCPUs (AMD EPYC).", "r²SCAN single point, 2 runs (6 atoms, spin-polarised): 11 s (200 k-points) and 13 s (588 k-points, light settings) on 4 vCPUs (AMD EPYC).", "r²SCAN single point (12 atoms, 384 k-points, spin-polarised, light settings): 21 s on 16 vCPUs (AMD EPYC).", "r²SCAN relaxation (6 atoms, 768 k-points, spin-polarised, 6 steps): 17 s on 4 vCPUs (AMD EPYC).", "r²SCAN relaxation, 6 runs (spin-polarised): from 11 s (6 atoms, 1,600 k-points, 12 steps) to 2.0 min (12 atoms, 384 k-points, 30 steps) on 16 vCPUs (AMD EPYC), summing to 3.6 min.", "r²SCAN single point, 14 runs: from 5 s (6 atoms, 588 k-points, light settings) to 51 s (12 atoms, 288 k-points, spin-polarised, light settings) on 4 vCPUs (AMD EPYC), summing to 3.7 min.", "r²SCAN single point, 5 runs (12 atoms, spin-polarised): from 12 s to 19 s (both of those: 384 k-points, light settings) on 16 vCPUs (AMD EPYC), summing to 69 s.", "r²SCAN relaxation, with its SCF unconverged (12 atoms, 360 k-points, spin-polarised, 7 steps): 11 min on 16 vCPUs (AMD EPYC).", "r²SCAN relaxation (12 atoms, 360 k-points, spin-polarised, 10 steps): 13 min on 16 vCPUs (AMD EPYC).", "r²SCAN single point with band energies (12 atoms, 800 k-points, bands at 162 k-points, spin-polarised): 20 s on 16 vCPUs (AMD EPYC).", "Together these used 8.1 vCPU-hours."]}}